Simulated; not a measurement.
{"formula": "Ba2ZrTiO6", "space_group": "Fm-3m", "property": "point defect", "of": {"defect": "Al on Zr's site"}, "method": {"name": "r²SCAN supercell at one k-point, searched from several starting structures in PBEsol, relaxed in VASP, given its energies by single points in our DFT code, corrected for its size, and set against HSE06's band edges", "program": "VASP 6.6.1 for the supercells' structures, with our DFT code for their energies, our DFT code for the band edges and the permittivity, and pydefect 0.10.1 for the correction", "known_error": "Twenty-four acceptors' levels were 0.26 eV from measured ones on average, and mostly too deep; formation energies were 0.5 eV off for Schottky and Frenkel pairs, nearly all in halides, and a like calculation of neutral oxygen vacancies was 0.8 eV off. All those tests but the oxygen vacancies' had VASP's energies for the supercells, and not our DFT code's. The cells weren't relaxed again in our DFT code, which would usually change the energies only slightly."}, "notes": ["Charges from +1 to −1 were calculated, in a supercell of 60 atoms whose images lie 10.0 Å apart. There, at one mean-value k-point, away from Γ, VASP relaxed seven defect structures with PBEsol, and then, with r²SCAN, the best at each charge that the defect held. A relaxation stops, often at its first step in the second functional, once it is predicted to gain under 4 meV more in the first or 8 meV in the second, and that gain is counted. One that runs out of steps may have up to 50 meV left. The size correction (after Kumagai and Oba) uses a static permittivity of 130.", "This Al has no valence electron left to give once the defect's charge is −1, so at +1 the further holes are on the host's atoms, some of which may have formed a new bond. Only the nearest neighbours are listed, so longer bonds may be left out. In such a compound of Ti, HSE06's gap may be too wide as well as too narrow, and the levels' depths err with it. The edges' error also passes into the formation energies of charged states, and of those with a shallow or localised carrier.", "The remaining notes are on the crystal's structure and ground state.", "The gap in r²SCAN is typically 20 to 30% too narrow, by our tests."], "caution": "Some of these results are doubtful; see the notes after them.", "values": {"host_band_gap_eV": 3.87, "stable_charges": [1, -1], "transition_levels": [{"charges": "+1/-1", "above_valence_band_eV": null, "below_conduction_band_eV": null}], "formation_energy_with_fermi_level_at_valence_band_top_eV": {"+1": null, "-1": 2.72}, "formation_energy_with_fermi_level_in_mid_gap_eV": 0.79, "growth_for_these_energies": {"favours_the_defect": "most", "chemical_potentials_from_elements_at_0_K_eV": {"Al": -7.01, "Zr": -9.82}, "in_equilibrium_with": ["O₂ gas at 1000 K and 1 bar", "solid BaTiO₃ from the Materials Project", "solid BaAl₂O₄ from the Materials Project", "solid Ba₂TiO₄ from the Materials Project"]}}, "structure": {"cell": {"a": 8.191}, "sites": [["Ba", "8c", 0.25, 0.25, 0.25], ["Zr", "4a", 0, 0, 0], ["Ti", "4b", 0.5, 0.5, 0.5], ["O", "24e", 0.2573, 0, 0]], "relaxed_in": "r²SCAN", "starting_structure": "a calculated one from the Open Quantum Materials Database"}, "ground_state": {"method": "r²SCAN", "program": "our DFT code", "energy_above_hull_meV_per_atom": 1, "magnetic_order": "none"}, "notes_on_the_results": {"notes": ["Aligned by the mean electrostatic potential, HSE06's valence-band top lies 0.72 eV below r²SCAN's, and its conduction-band bottom 0.39 eV above r²SCAN's, whose gap is 2.76 eV with the supercell's settings. Unless it is said below, a deep level stays put while those edges move, so its depth changes by that edge's shift.", "The formation energies and levels are from single points in our DFT code with r²SCAN, at the same k-point, on the structures that VASP relaxed: the perfect cell's and the defect's at charges of +1, 0 and −1, and also as the trapped hole distorts it. The elements' energies are our DFT code's too, as the chemical potentials are. The structures, the spins, the orbitals that decide which states count and the relaxation that follows a capture are VASP's. So are r²SCAN's own gap and band edges above.", "At a charge of −1, it has 6 O at 2.02 to 2.05 Å, where Zr had 6 O at 2.11 Å. At a charge of +1, it has 6 O at 1.82 to 2.18 Å, where Zr had 6 O at 2.11 Å, and lies 0.4 Å off the site, and 2 O atoms have moved 0.7 Å towards the defect's site.", "The following capture's numbers are only for information, and aren't settled, since one of its two states is never stable. At a charge of 0 the defect can capture an electron from the conduction-band bottom, which frees 2.92 eV. The atoms then move, by 3.1 amu^½ Å in mass-weighted distance, and give 1.37 eV to phonons, so the emission peaks at 1.56 eV. Of that relaxation, 0.45 eV is the correction for the cell's size, mostly for the ions' polarisation beyond it. The motion and its forces are only those within the cell. By the forces that set off that motion, the phonons' mean energy is 50 meV, and so the Huang–Rhys factor is 28. That makes the band 0.61 eV wide at half its height in the cold, and 0.71 eV at 300 K. The two states' parabolas cross 0.44 eV up, which is the classical barrier to capture without light. Any error in HSE06's gap passes into these energies. This capture is at the level (0/−1), 0.94 eV above the valence-band top and 2.92 eV below the conduction-band bottom. That isn't among the levels above, since the state at a charge of 0 misses being stable by 0.13 eV where it comes nearest. In that state the hole traps itself. It is shared by two O, which close from 2.87 to 2.47 Å and hold 42% of its orbital each.", "With the Fermi level at the valence-band top, the formation energy is 1.78 eV at a charge of 0. By these runs that charge is never stable.", "O₂ is taken as no richer than at 1000 K and 1 bar, and all else is at 0 K. With the Fermi level less than 1.14 eV below the conduction-band bottom its energy is below zero, so it would form until it had pushed the Fermi level back.", "With two or more holes, this defect may have a lower structure than the search found, since two O atoms can then bond, and not every pair was tried. So the values that this is likeliest to change aren't given, and the others are for the structures that were found.", "At one or more charges, the potentials at the distant atoms, on which the correction for the supercell's size is aligned, disagree among themselves. So that correction is unusually uncertain there, and the values that it's likeliest to spoil aren't given."]}, "run_times": {"this_property": ["Our DFT code, r²SCAN single point, 6 runs: from 6 s (10 atoms, 4×4×4 k-mesh) to 64 s (60 atoms, 1 k-point, spin-polarised) on 4 vCPUs, summing to 3.4 min.", "Our DFT code, HSE06 single point (10 atoms, 4×4×4 k-mesh): 10 s on 16 vCPUs (AMD EPYC).", "Our DFT code, r²SCAN single point with band energies, 2 runs (10 atoms, 5×5×5 k-mesh): 5 s (bands at 4 k-points) and 7 s (bands at 16 k-points) on 4 vCPUs.", "Our DFT code, r²SCAN DFPT Γ-point phonons, permittivity and Born charges with their ground state (10 atoms, 5×5×5 k-mesh, further k-points of its own for the field's response): 14 s on 16 vCPUs (AMD EPYC).", "pydefect, finite-size charge corrections, 13 runs: 2 to 5 s each on 4 vCPUs, summing to 39 s.", "Its runs, timed or not, include those on the perfect crystal, and any on an element, but not those behind its hull of competing phases."]}}